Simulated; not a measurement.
{"formula": "Sr3NiSn3", "space_group": "C2/m", "property": "relaxed structure and formation energy", "method": {"name": "r²SCAN", "program": "dft", "known_error": "On alloys and other crystals with few anions or none in our tests, it missed measured formation enthalpies by 0.05 eV per atom and volumes by 1.5% on average. Its competing phases and elements may have used any of our builds. Put on one zero, their energies agreed within 0.13 meV per atom in nine of ten, but about one magnetic run in fifty ended in another state."}, "notes": ["A learned potential took the relaxation's first steps, and DFT finished it. No distortion of lower symmetry was looked for, except any that an order of spins or orbitals brings, so the crystal may be unstable against one.", "The values with spin–orbit coupling rest on a further run, with no atom moved. All the others leave it out.", "The hull is built from a list of measured and predicted phases of these elements, in the same method. Most of those were relaxed by a learned potential and then loosely by DFT, which in a few left the potential's cell as it was.", "In our tests the cohesive energies of 22 transition metals missed by 0.4 eV per atom on average, and a compound carries its elements' errors in proportion.", "The states at the Fermi level are averaged over about 0.1 eV.", "A label such as Sr1 counts that element's sites, in the structure's order.", "The formation energy is relative to fcc Sr (ferromagnetic in r²SCAN, unlike the real metal; the moments lower that metal by about 8 meV per Sr atom), ferromagnetic fcc Ni and grey Sn.", "Our list of phases has no other structure of this formula, so none was compared.", "r²SCAN puts grey tin, the reference for Sn, about 0.1 eV per atom too far below white tin, the metal (against the real difference in Mehl et al., arXiv:2010.07168). So a metal's formation energy can be about 0.1 eV too high for each Sn atom, as our fit to measured intermetallics also finds, with a wide scatter. That changes its energy above the hull only where elemental Sn is a competing phase."], "values": {"formation_energy_eV_per_atom": -0.615, "energy_above_hull_meV_per_atom": 66, "cohesive_energy_eV_per_atom": 3.45, "band_gap_eV": 0.0, "states_at_fermi_level_per_eV_per_atom": 0.46, "unenhanced_sommerfeld_coefficient_mJ_per_K2_per_mol_of_atoms": 1.09, "density_g_per_cm3": 5.38, "volume_Å3_per_atom": 29.89, "magnetic_order": "none", "formation_energy_with_spin_orbit_eV_per_atom": -0.617, "band_gap_with_spin_orbit_eV": 0.0, "states_at_fermi_level_with_spin_orbit_per_eV_per_atom": 0.46, "dimensions_of_bonding": 3, "is_polar": false, "nearest_neighbours_Å": {"Ni–Sn": 2.66, "Sn–Sn": 2.95, "Sr–Sn": 3.29}, "neighbours": {"Sr1": "7 Sn at 3.34 to 3.72 Å, 4 Ni (1 at 3.43, 2 at 3.48 and 1 at 3.53 Å) and 4 Sr (1 at 3.75, 2 at 4.10 and 1 at 4.14 Å)", "Sr2": "7 Sn at 3.43 to 3.50 Å and 6 Sr at 3.96 to 4.36 Å", "Sr3": "6 Sn (1 at 3.29, 4 at 3.40 and 1 at 3.55 Å), 2 Ni at 3.52 Å and 6 Sr at 3.96 to 4.26 Å", "Ni": "4 Sn (2 at 2.66, 1 at 2.67 and 1 at 2.68 Å) and 6 Sr at 3.43 to 3.53 Å", "Sn1": "3 Ni (2 at 2.66 and 1 at 2.67 Å), 6 Sr at 3.29 to 3.72 Å and 3 Sn (2 at 3.62 and 1 at 3.72 Å)", "Sn2": "2 Sn at 2.95 and 2.99 Å (108° apart) and 7 Sr at 3.40 to 3.47 Å", "Sn3": "1 Ni at 2.68 Å, 1 Sn at 2.99 Å and 7 Sr at 3.34 to 3.55 Å"}, "shortest_distances_of_other_pairs_Å": {"Ni–Ni": 3.9}, "lowest_mixture_of_other_formulas": [{"formula": "SrSn", "space_group": "Cmcm", "share_of_atoms": 0.857, "formation_energy_eV_per_atom": -0.795, "structure_is_from": "the Materials Project"}, {"formula": "Ni", "share_of_atoms": 0.143}], "energy_above_that_mixture_meV_per_atom": 66}, "structure": {"cell": {"a": 11.91, "b": 4.77, "c": 15.721, "beta": 110.44}, "sites": [["Sr", "4i", 0.0237, 0, 0.3882], ["Sr", "4i", 0.0977, 0, 0.9176], ["Sr", "4i", 0.2464, 0, 0.2361], ["Ni", "4i", 0.2588, 0, 0.6004], ["Sn", "4i", 0.3335, 0, 0.4591], ["Sn", "4i", 0.3876, 0, 0.921], ["Sn", "4i", 0.4511, 0, 0.753]], "relaxed_in": "r²SCAN", "before_relaxation": {"source": "a calculated one from the Alexandria database", "space_group": "C2/m", "cell": {"a": 11.957, "b": 4.786, "c": 15.847, "beta": 110.37}, "sites": [["Sr", "4i", 0.0239, 0, 0.3879], ["Sr", "4i", 0.0975, 0, 0.9174], ["Sr", "4i", 0.2473, 0, 0.2367], ["Ni", "4i", 0.2579, 0, 0.6015], ["Sn", "4i", 0.3349, 0, 0.4601], ["Sn", "4i", 0.3869, 0, 0.9211], ["Sn", "4i", 0.4509, 0, 0.753]]}}, "notes_on_the_results": {"notes": ["The relaxed crystal is itself among the listed phases, one from Alexandria.", "No lower state came from starting with parallel or opposed spins."]}, "run_times": {"relaxation_and_ground_state": ["The learned potential PET-OMat, first guess at the structure, which DFT may not use (14 atoms): 9 s on 4 vCPUs (Intel Xeon).", "r²SCAN single point (14 atoms, 25 k-points, spin-polarised): 36 s on 4 vCPUs (Intel Xeon).", "r²SCAN single point, 12 runs: from 6 s (14 atoms, 108 k-points, light settings) to 50 s (28 atoms, 60 k-points, spin-polarised, light settings) on 16 vCPUs, summing to 4.1 min.", "r²SCAN relaxation (14 atoms, 120 k-points, 6 steps): 19 s on 16 vCPUs (AMD EPYC).", "r²SCAN single point with band energies (14 atoms, 120 k-points, bands at 168 k-points): 41 s on 16 vCPUs (AMD EPYC).", "r²SCAN single point with density of states (14 atoms, 54 k-points, 432-point k-mesh for the density of states): 19 s on 16 vCPUs (AMD EPYC).", "r²SCAN+SOC single point with density of states (14 atoms, 54 k-points, 432-point k-mesh for the density of states): 66 s on 16 vCPUs (AMD EPYC).", "Together these used 1.8 vCPU-hours."]}}